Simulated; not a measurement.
{"formula": "Ba2Cu2SeSF2", "space_group": "P4mm", "property": "Bader charges", "method": {"name": "r²SCAN, with Bader's analysis of the density", "program": "our DFT code", "known_error": "In our tests on over 100 crystals, our DFT code's and VASP's mean charges of an element differed by 0.01 e in the median, and by about 0.3 e at most, in perchlorates, where our DFT code's match a calculation with all the electrons."}, "notes": ["A Bader charge is not an oxidation state: in a salt it's usually smaller, and in an alloy it also counts how the atoms share the space.", "Our own script averages the atoms' charges, and gives any maximum of the density on a bond between two like atoms of a non-metal or metalloid to those atoms.", "The remaining notes are on the crystal's structure and ground state.", "r²SCAN puts Cu's and Ag's filled d levels too high, so such a compound's gap is typically 0.6 to 1.1 eV too narrow, and can close."], "structure": {"cell": {"a": 4.154, "c": 9.145}, "sites": [["Ba", "1a", 0, 0, 0], ["Ba", "1b", 0.5, 0.5, 0.3496], ["Cu", "2c", 0.5, 0, 0.6883], ["Se", "1a", 0, 0, 0.5295], ["S", "1b", 0.5, 0.5, 0.8239], ["F", "2c", 0.5, 0, 0.1744]], "relaxed_in": "r²SCAN", "starting_structure": "a calculated one from the Open Quantum Materials Database"}, "values": {"mean_charges_e": {"Ba": 1.57, "Cu": 0.39, "Se": -1.08, "S": -1.15, "F": -0.85}, "mean_basin_volumes_Å3": {"Ba": 23.9, "Cu": 13.7, "Se": 28.4, "S": 25.2, "F": 14.6}}, "ground_state": {"method": "r²SCAN", "program": "our DFT code", "energy_above_hull_meV_per_atom": 3, "magnetic_order": "none"}, "run_times": {"this_property": ["Our DFT code, r²SCAN single point with Bader charges (8 atoms, 256 k-points): 15 s on 4 vCPUs (AMD EPYC)."]}}